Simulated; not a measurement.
{"formula": "BaCo2As2", "space_group": "I4/mmm", "property": "electric field gradients and quadrupole couplings", "method": {"name": "r²SCAN", "program": "dft", "known_error": "In our tests on 74 crystals, none a known magnet or with a U, 83 quadrupole couplings lay typically 10% from the measured ones, but small ones can be far off, and in four salts with nearly degenerate d orbitals Fe's Mössbauer splittings were mostly 1.6 to 3 times too large."}, "notes": ["The gradients are for atoms at rest. Vzz is the tensor's principal value of largest size. A coupling is the size of eQVzz/h, for the isotope's tabulated quadrupole moment Q (Stone, IAEA, INDC(NDS)-0833, 2021).", "The gradients are those of the magnetic state, whose order, uneven filling of the orbitals or slight distortion can give a site a gradient or an asymmetry that the structure's symmetry forbids. Where it makes a site's atoms differ, the largest is given. An NQR line leaves out the hyperfine field of that order, which would split it.", "The remaining notes are on the crystal's structure and ground state.", "r²SCAN can give a metal moments that are too large, or that the real one lacks, and can choose the wrong order."], "caution": "Some of these results are doubtful; see the notes after them.", "values": {"sites": {"Ba": {"Vzz_1e21_V_per_m2": -8.24, "asymmetry": 0.18, "isotope": "137Ba", "quadrupole_coupling_size_MHz": 47.0, "highest_NQR_line_MHz": 23.6}, "Co": {"Vzz_1e21_V_per_m2": -1.74, "asymmetry": 0.87, "isotope": "59Co", "quadrupole_coupling_size_MHz": 17.7, "highest_NQR_line_MHz": 3.49}, "As": {"Vzz_1e21_V_per_m2": -0.87, "asymmetry": 0.58, "Vzz_axis": "at right angles to c", "isotope": "75As", "quadrupole_coupling_size_MHz": 6.52, "highest_NQR_line_MHz": 3.44}}}, "structure": {"cell": {"a": 3.954, "c": 12.639}, "sites": [["Ba", "2a", 0, 0, 0], ["Co", "4d", 0, 0.5, 0.25], ["As", "4e", 0, 0, 0.3467]], "relaxed_in": "r²SCAN", "starting_structure": "a calculated one from the Materials Project"}, "ground_state": {"method": "r²SCAN", "program": "dft", "energy_above_hull_meV_per_atom": 0, "magnetic_order": "antiferromagnetic"}, "notes_on_the_results": {"notes": ["By Löwdin's projections, As's p orbital along the axis of Vzz holds 1.29 electrons, and the two across it 1.27 each on average. These counts move charge from anions to cations, so they compare only between sites with like neighbours, and to about 0.03 electron. So small an imbalance says little about the gradient.", "At Ba and Co, a coarser mesh of k-points may change the gradient by up to a quarter, or by 0.04 × 10²¹ V/m² where it is small.", "Where the asymmetry is near 1, Vzz's sign and axis say little.", "The remaining notes are on the crystal's structure and ground state.", "In its magnetic order, a distortion strains the crystal by up to 1.5%, which is averaged out in the structure that is given."]}, "run_times": {"this_property": ["r²SCAN single point with electric field gradients, 2 runs (10 atoms, spin-polarised): 43 s (900 k-points) and 3.8 min (2,112 k-points) on 16 vCPUs.", "r²SCAN single point (10 atoms, 512 k-points, spin-polarised): 2.2 min on 16 vCPUs (AMD EPYC).", "Together these used 1.8 vCPU-hours."]}}